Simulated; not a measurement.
{"formula": "Sr3CaSn4O12", "space_group": "Pm", "property": "large polarons", "method": {"name": "r²SCAN, by Fröhlich's model and Feynman's solution of it, from the band masses, the Born charges and the vibrations at Γ", "program": "dft", "known_error": "In our tests on six simple semiconductors and halides, the electrons' coupling lay within 20% of the value that follows from measurements in five (listed by Devreese, arXiv:cond-mat/0004497) and was half of it in CuCl (whose measured phonon we took from memory), and holes, edges of d or f bands and compounds of Pb, Bi or Po weren't tested."}, "notes": ["Spin–orbit coupling is left out. Where an edge is made of the levels of Sn, other than s levels, it can change that carrier's mass severalfold, and the other values change with the mass.", "Masses are in electron masses, at the polar phonons' energy from each band edge, and α is the Fröhlich coupling. The model leaves out short-range forces, which can trap a carrier whatever its α.", "Here k is in the reciprocal vectors of the cell that is given.", "The remaining notes are on the crystal's structure and ground state.", "The gap in r²SCAN is typically 20 to 30% too narrow, by our tests."], "values": {"electron_frohlich_coupling": 1.79, "electron_polaron_binding_meV": 111, "electron_polaron_mass_m_e": 0.53, "hole_frohlich_coupling": 4.54, "hole_polaron_binding_meV": 296, "hole_polaron_mass_m_e": 8.0, "mean_longitudinal_polar_phonon_meV": 61}, "structure": {"cell": {"a": 5.672, "b": 8.047, "c": 5.721, "beta": 89.93}, "sites": [["Sr", "1a", 0, 0, 0], ["Sr", "1a", 0.4836, 0, 0.4932], ["Sr", "1b", 0.4975, 0.5, 0.5594], ["Ca", "1b", 0.9841, 0.5, 0.0738], ["Sn", "2c", 0.4922, 0.2523, 0.0279], ["Sn", "2c", 0.993, 0.2517, 0.5307], ["O", "1a", 0.5627, 0, 0.0372], ["O", "1a", 0.9206, 0, 0.5507], ["O", "1b", 0.0632, 0.5, 0.4916], ["O", "1b", 0.4007, 0.5, 0.0158], ["O", "2c", 0.2069, 0.2113, 0.244], ["O", "2c", 0.2836, 0.2151, 0.7393], ["O", "2c", 0.708, 0.288, 0.3127], ["O", "2c", 0.787, 0.299, 0.8224]], "relaxed_in": "r²SCAN", "starting_structure": "a calculated one from the Materials Project"}, "ground_state": {"method": "r²SCAN", "program": "dft", "energy_above_hull_meV_per_atom": 8, "magnetic_order": "none"}, "notes_on_the_results": {"notes": ["ε∞ is 3.98 and ε₀ is 16.1, and 1/ε∞ − 1/ε₀, as a mean over directions, is 0.189. The longitudinal polar modes that screen most lie between 34 and 90 meV.", "Electrons, at Γ: the conductivity mass is 0.38, and α uses ⟨√m⟩² = 0.38. Summed over the polar modes, α is 1.79, and with a mean phonon of 61 meV the length √(ħ/2mω) is 12.8 Å. The polaron is bound by 111 meV, and its mass is 0.53.", "Holes, at the zone-boundary point k = (0.5, 0, 0.5): the conductivity mass is 2.4, and α uses ⟨√m⟩² = 2.5, over 2 bands. Summed over the polar modes, α is 4.54, and with a mean phonon of 61 meV the length √(ħ/2mω) is 5.0 Å. The polaron is bound by 296 meV, and its mass is 8.0. The bands' mixing, which is left out, would make the polaron heavier. By direction and band, the masses run from about 1.6 to 5.0 or more, so one mass stands for them only roughly. So heavy a carrier, with so short a length, may really be a small polaron, which this model doesn't describe. Another valley at Γ, 0.07 eV further from the gap, is left out."]}, "run_times": {"this_property": ["r²SCAN DFPT Γ-point phonons, permittivity and Born charges with their ground state (20 atoms, 60 k-points, further k-points of its own for the field's response): 89 s on 16 vCPUs (AMD EPYC).", "r²SCAN single point with band energies, 2 runs (20 atoms, 36 k-points, bands at 105 k-points): 19 to 24 s each on 16 vCPUs (AMD EPYC).", "r²SCAN single point with band energies, 2 runs (20 atoms, 36 k-points, bands at 5 k-points): 21 to 27 s each on 4 vCPUs (Intel Xeon).", "Together these used 38 vCPU-minutes."]}}